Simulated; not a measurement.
{"formula": "CaMg2In5", "space_group": "I4/mmm", "property": "orbital make-up of the electronic states", "method": {"name": "r²SCAN, with Löwdin's projections of the states", "program": "our DFT code", "known_error": "In our tests on 61 crystals, our DFT code and VASP agreed within 0.05 eV on a centre and 1 point on a share nine times in ten, but another choice of orbitals often changes a share by 10 to 60% of itself, and typically moves a centre by 0.1 eV, or by 0.3 for an early metal's d and 0.7 for a metal's p."}, "notes": ["Our DFT code projects the states on free atoms' orbitals, made orthogonal by Löwdin's method, and our own script averages over energy, so counts and shares are approximate.", "A shell's centre is the mean energy of the middle 80% of its filled states, over all its element's atoms, and its marks are the means around their 10% and 90% points. Its count includes its share of the bonds, so a formally empty shell has one too.", "Energies are from the Fermi level, and states are counted down to −17 eV. A shell may have gaps between its marks, so its centre is a mean and needn't be a level. Weight in a distant band can pull a mark far out, and the centre too.", "Densities of states are of both spins, and are converged to about 5%, except beside narrow peaks and in dips. Those at the Fermi level are averaged over about 0.1 eV, so beside a steep edge they take in its tail.", "The rest of the states lies in shells that aren't named, such as most elements' outer s, or in no orbital, as between the atoms. Most metals' empty p shells aren't projected on, so their neighbours' counts and shares take in part of that weight.", "The empty d shell of Ca is projected on for the shares, and not for the counts.", "The d shell of Ca is wide enough to take in part of the neighbours' states, so its weight at the Fermi level can be too high.", "These states are calculated without spin–orbit coupling, which would split In 5p."], "values": {"filled_shells": {"In 5s": {"electrons_per_atom": 1.4, "centre_eV": -5.16, "lower_mark_eV": -8.2, "upper_mark_eV": -1.4}, "In 5p": {"electrons_per_atom": 2.4, "centre_eV": -2.86, "lower_mark_eV": -6.8, "upper_mark_eV": -0.5}}, "states_at_the_fermi_level_per_eV_per_atom": 0.38, "mean_states_per_eV_per_atom_in_ranges_from_the_fermi_level": {"−1.5 to 0 eV": 0.41, "−0.3 to 0 eV": 0.4, "0 to 0.3 eV": 0.4, "0 to 1.5 eV": 0.43}, "shares_at_the_fermi_level_percent": {"In 5p": 60, "In 5s": 17, "Ca 3d": 12, "the rest": 12}, "states_at_the_fermi_level_per_eV_per_atom_of_its_element": {"Ca 3d": 0.35, "In 5s": 0.1, "In 5p": 0.36}}, "structure": {"cell": {"a": 4.632, "c": 18.152}, "sites": [["Ca", "2a", 0, 0, 0], ["Mg", "4e", 0, 0, 0.2471], ["In", "2b", 0, 0, 0.5], ["In", "8g", 0, 0.5, 0.1329]], "relaxed_in": "r²SCAN", "starting_structure": "a calculated one from the Alexandria database"}, "ground_state": {"method": "r²SCAN", "program": "our DFT code", "energy_above_hull_meV_per_atom": 26, "magnetic_order": "none"}, "notes_on_the_results": {"notes": ["Within 1.5 eV of the Fermi level the density of states, per eV and atom and averaged over about 0.1 eV, is highest (0.55) at +1.30 eV. Within 1.5 eV of the Fermi level it is lowest (0.37) at −0.60 eV."]}, "run_times": {"this_property": ["Our DFT code, r²SCAN single point with density of states, 2 runs (8 atoms, 8×8×8 k-mesh, 15×15×15 k-mesh for the density of states): 17 to 19 s each on 16 vCPUs (AMD EPYC).", "Of these, the runs added for the analysis of the shells (methods run: r²SCAN) used 5.1 vCPU-minutes.", "Of these, the runs added for the analysis of the Fermi level (methods run: r²SCAN) used 4.5 vCPU-minutes.", "A calculation may also rest on runs that weren't added for it."]}}